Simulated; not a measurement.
{"formula": "IrICl2", "space_group": "P-1", "property": "refractive index and optical absorption", "method": {"name": "r²SCAN+rVV10 by independent particles, moved to HSE06's gap, without excitons, local fields, phonons or spin–orbit coupling", "program": "dft", "known_error": "In our tests on 54 crystals with direct gaps over 1.2 eV, it missed the refractive index measured below the gap by 3% on average, while Abbe numbers were about a quarter too high, and absorption near the edge was often only half the measured."}, "notes": ["Local fields would lower the index and the absorption most for light polarised perpendicular to its layers. In our tests on four layered semiconductors, that index less the one within the layers was 0.2 to 0.6 too high, so a large birefringence may be half the real one, and a small one many times too small or of the wrong sign. If p, d or f levels of Ir and I form a band edge, spin–orbit coupling mixes them, which can brighten a weak or forbidden transition, though not one that parity forbids, and can shrink the spread between polarisations.", "If this gap lies between the filled and the empty d levels of Ir, excitations within that shell can absorb light far below it.", "The onsets share the error of HSE06's gap. We have no test on such crystals, and in our tests on nine compounds of Pd, Pt or Ir without moments, none an oxide, fluoride or chloride, HSE06 missed the measured gap by 0.3 eV on average, either way.", "Coordinates of k are in the reciprocal axes of the conventional cell.", "The remaining notes are on the crystal's structure and ground state.", "In our tests on compounds of Rh, Ir, Pd, Pt or Au with oxygen or a halogen, the gap in r²SCAN+rVV10 was typically 30 to 50% narrower than HSE06's, which may itself be too wide."], "caution": "Some of these results are doubtful; see the notes after them.", "structure": {"cell": {"a": 6.113, "b": 6.42, "c": 7.074, "alpha": 62.83, "beta": 63.56, "gamma": 61.74}, "sites": [["Ir", "2i", 0.1712, 0.1579, 0.0005], ["I", "2i", 0.2473, 0.5853, 0.7572], ["Cl", "2i", 0.0619, 0.785, 0.2194], ["Cl", "2i", 0.427, 0.0665, 0.2167]], "relaxed_in": "r²SCAN+rVV10", "starting_structure": "a calculated one from the Open Quantum Materials Database"}, "values": {"refractive_index_at_long_wavelengths": 2.37, "electronic_permittivity": 5.64, "refractive_index_at_589_nm": 2.54, "refractive_index_at_589_nm_by_polarisation": {"at 20° from c": 2.32, "at 33° from a": 2.57, "at 41° from b": 2.72}, "birefringence_at_long_wavelengths": 0.31, "birefringence_at_589_nm": 0.392, "abbe_number": null, "onset_of_direct_absorption_at_1_per_μm_eV": 2.8, "onset_above_band_gap_eV": 0.18, "onset_of_direct_absorption_at_10_per_μm_eV": 3.1, "direct_absorption_at_589_nm_per_μm": 0, "efficiency_of_an_ideal_solar_cell_0.5_μm_thick_by_direct_absorption_percent": 6.8}, "ground_state": {"method": "r²SCAN+rVV10", "program": "dft", "energy_above_hull_meV_per_atom": 12, "magnetic_order": "none"}, "notes_on_the_results": {"notes": ["Every transition is moved up by 0.95 eV, which makes the least direct gap 2.72 eV, as in HSE06. The band gap in HSE06 is 2.63 eV, and without phonons nothing is absorbed between the two.", "The transition across r²SCAN+rVV10's least direct gap, at a point near k = (0.12, 0.51, −0.09), is weak: its Kane energy 2|p|²/m is 0.03 eV, as a mean over polarisations. The first transition at that point whose mean Kane energy is 1 eV or more lies 1.93 eV higher.", "Some polarisation reaches 1 per μm at 2.78 eV, and at 2.89 eV all of them do, a spread of 0.11 eV. The first polarisation lies at 38° from b and the last at 49° from a, 72° apart.", "Up to 10 eV, the mean ε₂, smoothed by 0.1 eV, has peaks of 4.7 at 3.7 eV, 6.3 at 5.1 eV, 4.7 at 6.2 eV and 5.1 at 8.4 eV.", "The mean index rises by 0.1809 from 656 to 486 nm, for an Abbe number of 8.5, which doesn't count, since the crystal absorbs at or near those wavelengths.", "Sunlight (AM1.5G) offers 4.7 mA/cm² above the band gap of 2.63 eV, of which a film 500 nm thick on a mirror, with no reflection at its front, absorbs 3.2 by direct transitions. With only the radiative loss of a perfect absorber with that gap, a film's efficiency would be 6.8%.", "Spin–orbit coupling, which is left out, narrows the least direct gap by 0.07 eV, and may move the onsets by as much."]}, "run_times": {"this_property": ["HSE06 single point with band energies (8 atoms, 60 k-points, bands at 13 k-points): 26 s on 16 vCPUs (Intel Xeon).", "r²SCAN+rVV10 single point with independent-particle optics (8 atoms, 80 k-points, 40-point k-mesh for the optics, 97 bands, k·p interpolation between the k-points): 42 s on 4 vCPUs (Intel Xeon).", "r²SCAN+rVV10 single point with independent-particle optics (8 atoms, 80 k-points, 1 k-point for the optics, 25 empty bands): 27 s on 4 vCPUs (Intel Xeon).", "Together these used 12 vCPU-minutes."]}}